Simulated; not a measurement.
{"series": "Dopants on 3.12% of the Ga sites of α-Ga₂O₃ (1.3×10²¹ cm⁻³)", "what_changes": "the dopant", "about": "These values are gathered from the members' own records, and the series may have further members that aren't given here. A pair of members is compared in the methods that have both. The methods disagree on it if two put it in opposite orders, each by more than any stated margin, and it's otherwise too close to tell if one is within that margin. Signs are counted likewise. A percentage is null where the mean size is within the margin. Agreement between methods doesn't show that they're right.", "quantities": [{"quantity": "free electrons for each dopant, with holes negative", "methods_and_checks": ["Plane-wave PAW calculations in VASP 6.6.1 (our patched build) of ordered supercells with the undoped lattice, on r²SCAN's structures (with rVV10 in a layered host), with no spin–orbit coupling. Our own script unfolds their bands onto the host's."], "members": [{"member": "Al", "HSE06": 0.0, "r²SCAN": 0.0, "TASK": 0.0, "LAK": 0.0}, {"member": "Si", "HSE06": 1.0, "r²SCAN": 1.0, "TASK": 1.0, "LAK": 1.0}, {"member": "Ti", "note": "It lowers its site's symmetry to the point group 1. Another site or form lies close, and the other methods might prefer it. In HSE06, r²SCAN, TASK and LAK it has a moment. In r²SCAN its own states pin the Fermi level, so its carriers are a rough estimate, which is very sensitive to its bonds and the k-mesh. In HSE06, TASK and LAK other states lie between the host's edges, so the cell's own gap is narrower.", "HSE06": 0.0, "r²SCAN": 0.03, "TASK": 0.0, "LAK": 0.0}, {"member": "Ge", "HSE06": 1.0, "r²SCAN": 1.0, "TASK": 1.0, "LAK": 1.0}, {"member": "Zr", "HSE06": 1.0, "r²SCAN": 1.0, "TASK": 1.0, "LAK": 1.0}, {"member": "Nb", "note": "In HSE06, r²SCAN, TASK and LAK it has a moment. In r²SCAN its own states pin the Fermi level, so its carriers are a rough estimate, which is very sensitive to its bonds and the k-mesh. In HSE06 and TASK other states lie between the host's edges, so the cell's own gap is narrower.", "HSE06": 0.0, "r²SCAN": 0.12, "TASK": 0.0, "LAK": 0.0}, {"member": "Mo", "note": "In HSE06, r²SCAN, TASK and LAK it has a moment. In HSE06, r²SCAN, TASK and LAK other states lie between the host's edges, so the cell's own gap is narrower.", "HSE06": 0.0, "r²SCAN": 0.0, "TASK": 0.0, "LAK": 0.0}, {"member": "In", "HSE06": 0.0, "r²SCAN": 0.0, "TASK": 0.0, "LAK": 0.0}, {"member": "Sn", "HSE06": 1.0, "r²SCAN": 1.0, "TASK": 1.0, "LAK": 1.0}, {"member": "Sb", "note": "In HSE06, r²SCAN, TASK and LAK a band edge isn't well defined.", "HSE06": 0.0, "r²SCAN": 0.0, "TASK": 0.0, "LAK": 0.0}, {"member": "Ce", "note": "In HSE06, r²SCAN, TASK and LAK it has a moment. In r²SCAN, TASK and LAK its own states pin the Fermi level, so its carriers are a rough estimate, which is very sensitive to its bonds and the k-mesh. In HSE06, r²SCAN and LAK a band edge isn't well defined.", "HSE06": 0.0, "r²SCAN": 0.22, "TASK": 0.12, "LAK": 0.07}, {"member": "Hf", "HSE06": 1.0, "r²SCAN": 1.0, "TASK": 1.0, "LAK": 1.0}, {"member": "Ta", "note": "It lowers its site's symmetry to the point group 1. Another site or form lies close, and the other methods might prefer it. In r²SCAN, TASK and LAK it has a moment. In TASK its own states pin the Fermi level, so its carriers are a rough estimate, which is very sensitive to its bonds and the k-mesh. In TASK it mixes so much with the band that its mass is rough.", "r²SCAN": 1.0, "TASK": 0.59, "LAK": 1.0}, {"member": "W", "note": "In HSE06, r²SCAN, TASK and LAK it has a moment. In r²SCAN a band edge isn't well defined. In HSE06, TASK and LAK other states lie between the host's edges, so the cell's own gap is narrower.", "HSE06": 0.0, "r²SCAN": 0.0, "TASK": 0.0, "LAK": 0.0}], "agreement": {"margin": 0.15, "all methods": {"on_each_member's_sign": {"agree": 6, "disagree": 0, "too_close_to_tell": 8}, "on_each_pair's_order": {"agree": 48, "disagree": 0, "too_close_to_tell": 43}}, "TASK against r²SCAN": {"on_each_member's_sign": {"agree": 6, "disagree": 0, "too_close_to_tell": 8}, "on_each_pair's_order": {"agree": 48, "disagree": 0, "too_close_to_tell": 43}, "mean_difference": -0.0471, "mean_absolute_difference_as_percent_of_the_mean_size": 10.4, "mean_absolute_difference_in_changes_between_members_as_percent_of_their_mean_size": 16.2}, "LAK against r²SCAN": {"on_each_member's_sign": {"agree": 6, "disagree": 0, "too_close_to_tell": 8}, "on_each_pair's_order": {"agree": 48, "disagree": 0, "too_close_to_tell": 43}, "mean_difference": -0.0214, "mean_absolute_difference_as_percent_of_the_mean_size": 4.7, "mean_absolute_difference_in_changes_between_members_as_percent_of_their_mean_size": 7.4}, "HSE06 against r²SCAN": {"on_each_member's_sign": {"agree": 5, "disagree": 0, "too_close_to_tell": 8}, "on_each_pair's_order": {"agree": 40, "disagree": 0, "too_close_to_tell": 38}, "mean_difference": -0.0285, "mean_absolute_difference_as_percent_of_the_mean_size": 6.9, "mean_absolute_difference_in_changes_between_members_as_percent_of_their_mean_size": 10.1}}}, {"quantity": "the gap between the cell's own filled and empty bands, at the undoped lattice, in eV", "methods_and_checks": ["Plane-wave PAW calculations in VASP 6.6.1 (our patched build) of ordered supercells with the undoped lattice, on r²SCAN's structures (with rVV10 in a layered host), with no spin–orbit coupling. Our own script unfolds their bands onto the host's. It's over the k-points that were run, and counts the dopant's own bands. It's negative where they overlap, and isn't given where the carriers are clearly free or a band is partly filled. "], "members": [{"member": "Al", "HSE06": 4.641, "r²SCAN": 3.542, "TASK": 4.611, "LAK": 3.86}, {"member": "Ti", "note": "It lowers its site's symmetry to the point group 1. Another site or form lies close, and the other methods might prefer it. In HSE06, r²SCAN, TASK and LAK it has a moment. In r²SCAN its own states pin the Fermi level, so its carriers are a rough estimate, which is very sensitive to its bonds and the k-mesh. In HSE06, TASK and LAK other states lie between the host's edges, so the cell's own gap is narrower.", "HSE06": 1.365, "TASK": 0.35, "LAK": 0.078}, {"member": "Nb", "note": "In HSE06, r²SCAN, TASK and LAK it has a moment. In r²SCAN its own states pin the Fermi level, so its carriers are a rough estimate, which is very sensitive to its bonds and the k-mesh. In HSE06 and TASK other states lie between the host's edges, so the cell's own gap is narrower.", "HSE06": 0.524, "TASK": 0.208, "LAK": -0.013}, {"member": "Mo", "note": "In HSE06, r²SCAN, TASK and LAK it has a moment. In HSE06, r²SCAN, TASK and LAK other states lie between the host's edges, so the cell's own gap is narrower.", "HSE06": 1.894, "r²SCAN": 0.753, "TASK": 1.629, "LAK": 1.159}, {"member": "In", "HSE06": 4.601, "r²SCAN": 3.498, "TASK": 4.553, "LAK": 3.824}, {"member": "Sb", "note": "In HSE06, r²SCAN, TASK and LAK a band edge isn't well defined.", "HSE06": 2.046, "r²SCAN": 1.27, "TASK": 1.956, "LAK": 1.42}, {"member": "Ce", "note": "In HSE06, r²SCAN, TASK and LAK it has a moment. In r²SCAN, TASK and LAK its own states pin the Fermi level, so its carriers are a rough estimate, which is very sensitive to its bonds and the k-mesh. In HSE06, r²SCAN and LAK a band edge isn't well defined.", "HSE06": 1.037}, {"member": "Ta", "note": "It lowers its site's symmetry to the point group 1. Another site or form lies close, and the other methods might prefer it. In r²SCAN, TASK and LAK it has a moment. In TASK its own states pin the Fermi level, so its carriers are a rough estimate, which is very sensitive to its bonds and the k-mesh. In TASK it mixes so much with the band that its mass is rough."}, {"member": "W", "note": "In HSE06, r²SCAN, TASK and LAK it has a moment. In r²SCAN a band edge isn't well defined. In HSE06, TASK and LAK other states lie between the host's edges, so the cell's own gap is narrower.", "HSE06": 0.872, "r²SCAN": 0.002, "TASK": 0.767, "LAK": 0.24}], "agreement": {"margin": 0.01, "all methods": {"on_each_member's_sign": {"agree": 5, "disagree": 1, "too_close_to_tell": 1}, "on_each_pair's_order": {"agree": 20, "disagree": 1}}, "TASK against HSE06": {"on_each_member's_sign": {"agree": 7, "disagree": 0}, "on_each_pair's_order": {"agree": 20, "disagree": 1}, "mean_difference": -0.267, "mean_absolute_difference_as_percent_of_the_mean_size": 11.7, "mean_absolute_difference_in_changes_between_members_as_percent_of_their_mean_size": 17.9}, "LAK against HSE06": {"on_each_member's_sign": {"agree": 6, "disagree": 1}, "on_each_pair's_order": {"agree": 20, "disagree": 1}, "mean_difference": -0.768, "mean_absolute_difference_as_percent_of_the_mean_size": 33.7, "mean_absolute_difference_in_changes_between_members_as_percent_of_their_mean_size": 13.2}, "r²SCAN against HSE06": {"on_each_member's_sign": {"agree": 4, "disagree": 0, "too_close_to_tell": 1}, "on_each_pair's_order": {"agree": 10, "disagree": 0}, "mean_difference": -0.998, "mean_absolute_difference_as_percent_of_the_mean_size": 35.5, "mean_absolute_difference_in_changes_between_members_as_percent_of_their_mean_size": 9.4}}}, {"quantity": "the change in the gap between the host's band edges, at the undoped lattice, in eV", "methods_and_checks": ["Plane-wave PAW calculations in VASP 6.6.1 (our patched build) of ordered supercells with the undoped lattice, on r²SCAN's structures (with rVV10 in a layered host), with no spin–orbit coupling. Our own script unfolds their bands onto the host's. None of these functionals has the carriers' dynamical screening, which narrows a real doped crystal's gap, and only the hybrid has part of their exchange. The gap's narrowing by carriers missed our check: for Si in β-Ga₂O₃ and Zn in GaAs, HSE06 gave only about 12% of that inferred from measurements, and the meta-GGAs about 5%. For 11 isovalent dopants in tetrahedral hosts and In₂O₃, HSE06's change of gap, with the lattice free, always had the measured sign, and a median error of 0.02 eV, or 18% (15 to 34% in the meta-GGAs). It missed our check on the differences between one host's dopants. The array's shape matters. For 147 dopants in two shapes of cell, scaled to one concentration, r²SCAN's change of gap differed by a median of 0.012 eV (28% of it), and for one in ten by over 0.04 eV, or more than its own size. The edges are the host's own, at 0.45 of the way from Γ to X and at Γ, and each is the mean of any states that the dopant splits, at one k-point of the cell. Its own states, a split-off one or another valley may lie further into the gap."], "members": [{"member": "Al", "HSE06": 0.027, "r²SCAN": 0.031, "TASK": 0.034, "LAK": 0.027}, {"member": "Si", "HSE06": -0.183, "r²SCAN": -0.06, "TASK": -0.078, "LAK": -0.066}, {"member": "Ti", "note": "It lowers its site's symmetry to the point group 1. Another site or form lies close, and the other methods might prefer it. In HSE06, r²SCAN, TASK and LAK it has a moment. In r²SCAN its own states pin the Fermi level, so its carriers are a rough estimate, which is very sensitive to its bonds and the k-mesh. In HSE06, TASK and LAK other states lie between the host's edges, so the cell's own gap is narrower.", "HSE06": 0.119, "r²SCAN": 0.121, "TASK": 0.119, "LAK": 0.12}, {"member": "Ge", "HSE06": -0.22, "r²SCAN": -0.101, "TASK": -0.131, "LAK": -0.099}, {"member": "Zr", "HSE06": 0.007, "r²SCAN": 0.127, "TASK": 0.109, "LAK": 0.129}, {"member": "Nb", "note": "In HSE06, r²SCAN, TASK and LAK it has a moment. In r²SCAN its own states pin the Fermi level, so its carriers are a rough estimate, which is very sensitive to its bonds and the k-mesh. In HSE06 and TASK other states lie between the host's edges, so the cell's own gap is narrower.", "HSE06": 0.139, "r²SCAN": 0.137, "TASK": 0.135, "LAK": 0.14}, {"member": "Mo", "note": "In HSE06, r²SCAN, TASK and LAK it has a moment. In HSE06, r²SCAN, TASK and LAK other states lie between the host's edges, so the cell's own gap is narrower.", "HSE06": 0.136, "r²SCAN": 0.133, "TASK": 0.13, "LAK": 0.136}, {"member": "In", "HSE06": 0.009, "r²SCAN": 0.009, "TASK": 0.004, "LAK": 0.012}, {"member": "Sn", "HSE06": -0.192, "r²SCAN": -0.068, "TASK": -0.111, "LAK": -0.06}, {"member": "Sb", "note": "In HSE06, r²SCAN, TASK and LAK a band edge isn't well defined."}, {"member": "Ce", "note": "In HSE06, r²SCAN, TASK and LAK it has a moment. In r²SCAN, TASK and LAK its own states pin the Fermi level, so its carriers are a rough estimate, which is very sensitive to its bonds and the k-mesh. In HSE06, r²SCAN and LAK a band edge isn't well defined.", "TASK": 0.153}, {"member": "Hf", "HSE06": -0.011, "r²SCAN": 0.109, "TASK": 0.092, "LAK": 0.11}, {"member": "Ta", "note": "It lowers its site's symmetry to the point group 1. Another site or form lies close, and the other methods might prefer it. In r²SCAN, TASK and LAK it has a moment. In TASK its own states pin the Fermi level, so its carriers are a rough estimate, which is very sensitive to its bonds and the k-mesh. In TASK it mixes so much with the band that its mass is rough.", "r²SCAN": 0.098, "TASK": 0.092, "LAK": 0.097}, {"member": "W", "note": "In HSE06, r²SCAN, TASK and LAK it has a moment. In r²SCAN a band edge isn't well defined. In HSE06, TASK and LAK other states lie between the host's edges, so the cell's own gap is narrower.", "HSE06": 0.121, "TASK": 0.113, "LAK": 0.121}], "agreement": {"margin": 0.01, "all methods": {"on_each_member's_sign": {"agree": 9, "disagree": 1, "too_close_to_tell": 2}, "on_each_pair's_order": {"agree": 53, "disagree": 3, "too_close_to_tell": 10}}, "LAK against TASK": {"on_each_member's_sign": {"agree": 11, "disagree": 0, "too_close_to_tell": 1}, "on_each_pair's_order": {"agree": 58, "disagree": 0, "too_close_to_tell": 8}, "mean_difference": 0.0132, "mean_absolute_difference_as_percent_of_the_mean_size": 15.1, "mean_absolute_difference_in_changes_between_members_as_percent_of_their_mean_size": 15.3}, "HSE06 against TASK": {"on_each_member's_sign": {"agree": 8, "disagree": 1, "too_close_to_tell": 2}, "on_each_pair's_order": {"agree": 46, "disagree": 3, "too_close_to_tell": 6}, "mean_difference": -0.0422, "mean_absolute_difference_as_percent_of_the_mean_size": 48.3, "mean_absolute_difference_in_changes_between_members_as_percent_of_their_mean_size": 50.0}, "r²SCAN against TASK": {"on_each_member's_sign": {"agree": 10, "disagree": 0, "too_close_to_tell": 1}, "on_each_pair's_order": {"agree": 49, "disagree": 0, "too_close_to_tell": 6}, "mean_difference": 0.0128, "mean_absolute_difference_as_percent_of_the_mean_size": 14.2, "mean_absolute_difference_in_changes_between_members_as_percent_of_their_mean_size": 13.7}}}, {"quantity": "the change in the gap once the lattice is free, in eV", "methods_and_checks": ["Plane-wave PAW calculations in VASP 6.6.1 (our patched build) of ordered supercells with the undoped lattice, on r²SCAN's structures (with rVV10 in a layered host), with no spin–orbit coupling. Our own script unfolds their bands onto the host's. None of these functionals has the carriers' dynamical screening, which narrows a real doped crystal's gap, and only the hybrid has part of their exchange. The gap's narrowing by carriers missed our check: for Si in β-Ga₂O₃ and Zn in GaAs, HSE06 gave only about 12% of that inferred from measurements, and the meta-GGAs about 5%. For 11 isovalent dopants in tetrahedral hosts and In₂O₃, HSE06's change of gap, with the lattice free, always had the measured sign, and a median error of 0.02 eV, or 18% (15 to 34% in the meta-GGAs). It missed our check on the differences between one host's dopants. The array's shape matters. For 147 dopants in two shapes of cell, scaled to one concentration, r²SCAN's change of gap differed by a median of 0.012 eV (28% of it), and for one in ten by over 0.04 eV, or more than its own size. The edges are the host's own, at 0.45 of the way from Γ to X and at Γ, and each is the mean of any states that the dopant splits, at one k-point of the cell. Its own states, a split-off one or another valley may lie further into the gap. To that is added the undoped host's change of gap, in r²SCAN, under the strain that would free the doped cell."], "members": [{"member": "Al", "HSE06": 0.072, "r²SCAN": 0.076, "TASK": 0.079, "LAK": 0.072}, {"member": "Si", "HSE06": -0.198, "r²SCAN": -0.075, "TASK": -0.093, "LAK": -0.081}, {"member": "Ti", "note": "It lowers its site's symmetry to the point group 1. Another site or form lies close, and the other methods might prefer it. In HSE06, r²SCAN, TASK and LAK it has a moment. In r²SCAN its own states pin the Fermi level, so its carriers are a rough estimate, which is very sensitive to its bonds and the k-mesh. In HSE06, TASK and LAK other states lie between the host's edges, so the cell's own gap is narrower.", "HSE06": 0.068, "r²SCAN": 0.07, "TASK": 0.068, "LAK": 0.069}, {"member": "Ge", "HSE06": -0.296, "r²SCAN": -0.177, "TASK": -0.207, "LAK": -0.175}, {"member": "Zr", "HSE06": -0.199, "r²SCAN": -0.08, "TASK": -0.098, "LAK": -0.078}, {"member": "Nb", "note": "In HSE06, r²SCAN, TASK and LAK it has a moment. In r²SCAN its own states pin the Fermi level, so its carriers are a rough estimate, which is very sensitive to its bonds and the k-mesh. In HSE06 and TASK other states lie between the host's edges, so the cell's own gap is narrower.", "HSE06": 0.021, "r²SCAN": 0.019, "TASK": 0.016, "LAK": 0.021}, {"member": "Mo", "note": "In HSE06, r²SCAN, TASK and LAK it has a moment. In HSE06, r²SCAN, TASK and LAK other states lie between the host's edges, so the cell's own gap is narrower.", "HSE06": 0.043, "r²SCAN": 0.041, "TASK": 0.037, "LAK": 0.043}, {"member": "In", "HSE06": -0.098, "r²SCAN": -0.098, "TASK": -0.102, "LAK": -0.094}, {"member": "Sn", "HSE06": -0.373, "r²SCAN": -0.25, "TASK": -0.293, "LAK": -0.242}, {"member": "Sb", "note": "In HSE06, r²SCAN, TASK and LAK a band edge isn't well defined."}, {"member": "Ce", "note": "In HSE06, r²SCAN, TASK and LAK it has a moment. In r²SCAN, TASK and LAK its own states pin the Fermi level, so its carriers are a rough estimate, which is very sensitive to its bonds and the k-mesh. In HSE06, r²SCAN and LAK a band edge isn't well defined.", "TASK": -0.069}, {"member": "Hf", "HSE06": -0.204, "r²SCAN": -0.084, "TASK": -0.101, "LAK": -0.083}, {"member": "Ta", "note": "It lowers its site's symmetry to the point group 1. Another site or form lies close, and the other methods might prefer it. In r²SCAN, TASK and LAK it has a moment. In TASK its own states pin the Fermi level, so its carriers are a rough estimate, which is very sensitive to its bonds and the k-mesh. In TASK it mixes so much with the band that its mass is rough.", "r²SCAN": -0.091, "TASK": -0.098, "LAK": -0.093}, {"member": "W", "note": "In HSE06, r²SCAN, TASK and LAK it has a moment. In r²SCAN a band edge isn't well defined. In HSE06, TASK and LAK other states lie between the host's edges, so the cell's own gap is narrower.", "HSE06": 0.015, "TASK": 0.007, "LAK": 0.015}], "agreement": {"margin": 0.01, "all methods": {"on_each_member's_sign": {"agree": 11, "disagree": 0, "too_close_to_tell": 1}, "on_each_pair's_order": {"agree": 54, "disagree": 3, "too_close_to_tell": 9}}, "LAK against TASK": {"on_each_member's_sign": {"agree": 11, "disagree": 0, "too_close_to_tell": 1}, "on_each_pair's_order": {"agree": 54, "disagree": 0, "too_close_to_tell": 12}, "mean_difference": 0.0132, "mean_absolute_difference_as_percent_of_the_mean_size": 14.4, "mean_absolute_difference_in_changes_between_members_as_percent_of_their_mean_size": 13.1}, "HSE06 against TASK": {"on_each_member's_sign": {"agree": 10, "disagree": 0, "too_close_to_tell": 1}, "on_each_pair's_order": {"agree": 47, "disagree": 0, "too_close_to_tell": 8}, "mean_difference": -0.042, "mean_absolute_difference_as_percent_of_the_mean_size": 46.1, "mean_absolute_difference_in_changes_between_members_as_percent_of_their_mean_size": 42.7}, "r²SCAN against TASK": {"on_each_member's_sign": {"agree": 11, "disagree": 0}, "on_each_pair's_order": {"agree": 44, "disagree": 0, "too_close_to_tell": 11}, "mean_difference": 0.013, "mean_absolute_difference_as_percent_of_the_mean_size": 12.5, "mean_absolute_difference_in_changes_between_members_as_percent_of_their_mean_size": 11.8}}}, {"quantity": "the lattice's mean linear strain over the dopants' density, in Å³", "methods_and_checks": [{"for": ["Al", "Si", "Ge", "Zr", "Mo", "In", "Sn", "Sb", "Hf", "Ta", "W"], "about": "r²SCAN in VASP 6.6.1 (our patched build): the stress of an ordered supercell, relaxed at the undoped lattice, over the host's stiffness. Against measured lattices, for 17 dopants in Si, Ge, diamond, GaAs, GaSb and two oxides, the median error in the strain over the dopants' density was 0.25 Å³, or 9%, with every sign right, which passed our check. In those oxides, Nb's in SrTiO₃ was 1% too large, and Sn's in In₂O₃ 37% too small. It has no layered host."}, {"for": ["Ti", "Nb", "Ce"], "about": "r²SCAN in VASP 6.6.1 (our patched build): the stress of an ordered supercell, relaxed at the undoped lattice, over the host's stiffness. Against measured lattices, for 17 dopants in Si, Ge, diamond, GaAs, GaSb and two oxides, the median error in the strain over the dopants' density was 0.25 Å³, or 9%, with every sign right, which passed our check. In those oxides, Nb's in SrTiO₃ was 1% too large, and Sn's in In₂O₃ 37% too small. It has no layered host. "}], "members": [{"member": "Al", "r²SCAN": -1.02}, {"member": "Si", "r²SCAN": 0.34}, {"member": "Ti", "note": "It lowers its site's symmetry to the point group 1. Another site or form lies close, and the other methods might prefer it. In HSE06, r²SCAN, TASK and LAK it has a moment. In r²SCAN its own states pin the Fermi level, so its carriers are a rough estimate, which is very sensitive to its bonds and the k-mesh. In HSE06, TASK and LAK other states lie between the host's edges, so the cell's own gap is narrower.", "r²SCAN": 1.18}, {"member": "Ge", "r²SCAN": 1.72}, {"member": "Zr", "r²SCAN": 4.73}, {"member": "Nb", "note": "In HSE06, r²SCAN, TASK and LAK it has a moment. In r²SCAN its own states pin the Fermi level, so its carriers are a rough estimate, which is very sensitive to its bonds and the k-mesh. In HSE06 and TASK other states lie between the host's edges, so the cell's own gap is narrower.", "r²SCAN": 2.72}, {"member": "Mo", "note": "In HSE06, r²SCAN, TASK and LAK it has a moment. In HSE06, r²SCAN, TASK and LAK other states lie between the host's edges, so the cell's own gap is narrower.", "r²SCAN": 2.11}, {"member": "In", "r²SCAN": 2.42}, {"member": "Sn", "r²SCAN": 4.15}, {"member": "Sb", "note": "In HSE06, r²SCAN, TASK and LAK a band edge isn't well defined.", "r²SCAN": 3.89}, {"member": "Ce", "note": "In HSE06, r²SCAN, TASK and LAK it has a moment. In r²SCAN, TASK and LAK its own states pin the Fermi level, so its carriers are a rough estimate, which is very sensitive to its bonds and the k-mesh. In HSE06, r²SCAN and LAK a band edge isn't well defined.", "r²SCAN": 4.87}, {"member": "Hf", "r²SCAN": 4.43}, {"member": "Ta", "note": "It lowers its site's symmetry to the point group 1. Another site or form lies close, and the other methods might prefer it. In r²SCAN, TASK and LAK it has a moment. In TASK its own states pin the Fermi level, so its carriers are a rough estimate, which is very sensitive to its bonds and the k-mesh. In TASK it mixes so much with the band that its mass is rough.", "r²SCAN": 4.34}, {"member": "W", "note": "In HSE06, r²SCAN, TASK and LAK it has a moment. In r²SCAN a band edge isn't well defined. In HSE06, TASK and LAK other states lie between the host's edges, so the cell's own gap is narrower.", "r²SCAN": 2.4}]}, {"quantity": "the scattering potential for electrons, in eV Å³", "methods_and_checks": ["Plane-wave PAW calculations in VASP 6.6.1 (our patched build) of ordered supercells with the undoped lattice, on r²SCAN's structures (with rVV10 in a layered host), with no spin–orbit coupling. Our own script unfolds their bands onto the host's. The array folds host states near the conduction edge onto each other, and the dopant's self-consistent potential mixes them. The scattering potential is the root-mean-square matrix element between those that first become nearly level, about 1.31 eV from the edge and 0.70 Å⁻¹ apart, times the cell's volume. Where a second band is nearly level at the same wavevector, the mean includes the element with it too, which may be zero by symmetry. In the Born approximation the rate of scattering between them goes as its square. It isn't a mobility, and says nothing of scattering between other states. It's left out where the dopant mixes them strongly with further levels. It hasn't been checked against measurements."], "members": [{"member": "Al", "HSE06": 27.0, "r²SCAN": 27.0, "TASK": 31.0, "LAK": 27.0}, {"member": "Si", "HSE06": 21.0, "r²SCAN": 19.0, "TASK": 23.0, "LAK": 20.0}, {"member": "Ti", "note": "It lowers its site's symmetry to the point group 1. Another site or form lies close, and the other methods might prefer it. In HSE06, r²SCAN, TASK and LAK it has a moment. In r²SCAN its own states pin the Fermi level, so its carriers are a rough estimate, which is very sensitive to its bonds and the k-mesh. In HSE06, TASK and LAK other states lie between the host's edges, so the cell's own gap is narrower.", "HSE06": 50.0, "TASK": 49.0}, {"member": "Ge", "HSE06": 69.0, "r²SCAN": 63.0, "TASK": 79.0, "LAK": 62.0}, {"member": "Zr", "HSE06": 41.0, "r²SCAN": 42.0, "TASK": 52.0, "LAK": 45.0}, {"member": "Nb", "note": "In HSE06, r²SCAN, TASK and LAK it has a moment. In r²SCAN its own states pin the Fermi level, so its carriers are a rough estimate, which is very sensitive to its bonds and the k-mesh. In HSE06 and TASK other states lie between the host's edges, so the cell's own gap is narrower.", "HSE06": 52.0, "TASK": 45.0, "LAK": 39.0}, {"member": "Mo", "note": "In HSE06, r²SCAN, TASK and LAK it has a moment. In HSE06, r²SCAN, TASK and LAK other states lie between the host's edges, so the cell's own gap is narrower.", "HSE06": 44.0, "r²SCAN": 43.0, "TASK": 49.0, "LAK": 45.0}, {"member": "In", "HSE06": 13.0, "r²SCAN": 11.0, "TASK": 15.0, "LAK": 10.0}, {"member": "Sn", "HSE06": 94.0, "r²SCAN": 79.0, "TASK": 110.0, "LAK": 75.0}, {"member": "Ce", "note": "In HSE06, r²SCAN, TASK and LAK it has a moment. In r²SCAN, TASK and LAK its own states pin the Fermi level, so its carriers are a rough estimate, which is very sensitive to its bonds and the k-mesh. In HSE06, r²SCAN and LAK a band edge isn't well defined.", "HSE06": 59.0, "r²SCAN": 49.0, "LAK": 54.0}, {"member": "Hf", "HSE06": 34.0, "r²SCAN": 33.0, "TASK": 38.0, "LAK": 33.0}, {"member": "W", "note": "In HSE06, r²SCAN, TASK and LAK it has a moment. In r²SCAN a band edge isn't well defined. In HSE06, TASK and LAK other states lie between the host's edges, so the cell's own gap is narrower.", "HSE06": 41.0, "TASK": 44.0, "LAK": 40.0}], "agreement": {"margin": 10.0, "all methods": {"on_each_member's_sign": {"agree": 11, "disagree": 0, "too_close_to_tell": 1}, "on_each_pair's_order": {"agree": 44, "disagree": 0, "too_close_to_tell": 21}}, "TASK against HSE06": {"on_each_member's_sign": {"agree": 11, "disagree": 0}, "on_each_pair's_order": {"agree": 38, "disagree": 0, "too_close_to_tell": 17}, "mean_difference": 4.45, "mean_absolute_difference_as_percent_of_the_mean_size": 13.4, "mean_absolute_difference_in_changes_between_members_as_percent_of_their_mean_size": 27.4}, "LAK against HSE06": {"on_each_member's_sign": {"agree": 10, "disagree": 0, "too_close_to_tell": 1}, "on_each_pair's_order": {"agree": 38, "disagree": 0, "too_close_to_tell": 17}, "mean_difference": -4.09, "mean_absolute_difference_as_percent_of_the_mean_size": 11.1, "mean_absolute_difference_in_changes_between_members_as_percent_of_their_mean_size": 27.6}, "r²SCAN against HSE06": {"on_each_member's_sign": {"agree": 9, "disagree": 0}, "on_each_pair's_order": {"agree": 27, "disagree": 0, "too_close_to_tell": 9}, "mean_difference": -4.0, "mean_absolute_difference_as_percent_of_the_mean_size": 9.5, "mean_absolute_difference_in_changes_between_members_as_percent_of_their_mean_size": 19.4}}}, {"quantity": "the Fermi level's depth into the conduction band, in eV", "methods_and_checks": ["Plane-wave PAW calculations in VASP 6.6.1 (our patched build) of ordered supercells with the undoped lattice, on r²SCAN's structures (with rVV10 in a layered host), with no spin–orbit coupling. Our own script unfolds their bands onto the host's. The rise of the absorption edge, or of the Fermi level over the valence edge, missed our check: for 10 donors in oxides and GaN, HSE06's was always above the measured one, by a median of 0.24 eV, or 82%, and the meta-GGAs' by 0.23 to 0.29 eV. It had the right order in 39 of the 41 pairs of one lab's samples that differ by over 0.05 eV. Between two shapes of cell, for 120 donors and acceptors in r²SCAN, the dopant's effect on the Fermi level differed by a median of 0.006 eV (2% of its depth), and for one in ten by over 0.04 eV (9%). Its effect on the mass differed by under 4% of the mass for nine in ten."], "members": [{"member": "Si", "HSE06": 1.323, "r²SCAN": 1.273, "TASK": 1.201, "LAK": 1.251}, {"member": "Ti", "note": "It lowers its site's symmetry to the point group 1. Another site or form lies close, and the other methods might prefer it. In HSE06, r²SCAN, TASK and LAK it has a moment. In r²SCAN its own states pin the Fermi level, so its carriers are a rough estimate, which is very sensitive to its bonds and the k-mesh. In HSE06, TASK and LAK other states lie between the host's edges, so the cell's own gap is narrower.", "r²SCAN": 0.158}, {"member": "Ge", "HSE06": 1.321, "r²SCAN": 1.271, "TASK": 1.19, "LAK": 1.25}, {"member": "Zr", "HSE06": 1.285, "r²SCAN": 1.23, "TASK": 1.15, "LAK": 1.205}, {"member": "Nb", "note": "In HSE06, r²SCAN, TASK and LAK it has a moment. In r²SCAN its own states pin the Fermi level, so its carriers are a rough estimate, which is very sensitive to its bonds and the k-mesh. In HSE06 and TASK other states lie between the host's edges, so the cell's own gap is narrower.", "r²SCAN": 0.384}, {"member": "Sn", "HSE06": 1.293, "r²SCAN": 1.251, "TASK": 1.154, "LAK": 1.231}, {"member": "Ce", "note": "In HSE06, r²SCAN, TASK and LAK it has a moment. In r²SCAN, TASK and LAK its own states pin the Fermi level, so its carriers are a rough estimate, which is very sensitive to its bonds and the k-mesh. In HSE06, r²SCAN and LAK a band edge isn't well defined.", "r²SCAN": 0.533, "TASK": 0.332, "LAK": 0.259}, {"member": "Hf", "HSE06": 1.297, "r²SCAN": 1.244, "TASK": 1.176, "LAK": 1.223}, {"member": "Ta", "note": "It lowers its site's symmetry to the point group 1. Another site or form lies close, and the other methods might prefer it. In r²SCAN, TASK and LAK it has a moment. In TASK its own states pin the Fermi level, so its carriers are a rough estimate, which is very sensitive to its bonds and the k-mesh. In TASK it mixes so much with the band that its mass is rough.", "TASK": 0.876}], "agreement": {"margin": 0.03, "all methods": {"on_each_member's_sign": {"agree": 6, "disagree": 0}, "on_each_pair's_order": {"agree": 7, "disagree": 0, "too_close_to_tell": 8}}, "TASK against r²SCAN": {"on_each_member's_sign": {"agree": 6, "disagree": 0}, "on_each_pair's_order": {"agree": 7, "disagree": 0, "too_close_to_tell": 8}, "mean_difference": -0.0998, "mean_absolute_difference_as_percent_of_the_mean_size": 8.8, "mean_absolute_difference_in_changes_between_members_as_percent_of_their_mean_size": 19.3}, "LAK against r²SCAN": {"on_each_member's_sign": {"agree": 6, "disagree": 0}, "on_each_pair's_order": {"agree": 7, "disagree": 0, "too_close_to_tell": 8}, "mean_difference": -0.0638, "mean_absolute_difference_as_percent_of_the_mean_size": 5.6, "mean_absolute_difference_in_changes_between_members_as_percent_of_their_mean_size": 33.5}, "HSE06 against r²SCAN": {"on_each_member's_sign": {"agree": 5, "disagree": 0}, "on_each_pair's_order": {"agree": 2, "disagree": 0, "too_close_to_tell": 8}, "mean_difference": 0.05, "mean_absolute_difference_as_percent_of_the_mean_size": 4.0, "mean_absolute_difference_in_changes_between_members_as_percent_of_their_mean_size": null}}}, {"quantity": "the electrons' optical mass, in free electron masses", "methods_and_checks": ["Plane-wave PAW calculations in VASP 6.6.1 (our patched build) of ordered supercells with the undoped lattice, on r²SCAN's structures (with rVV10 in a layered host), with no spin–orbit coupling. Our own script unfolds their bands onto the host's. The masses missed our check against measured plasma energies: for 10 pairs of host and dopant, HSE06's median error was 32%, and the meta-GGAs' 19 to 34%. In HSE06, Mo in In₂O₃ got no mass, and counts as a miss. P in Ge was within 1%, Sn in In₂O₃ about 10% too light, C in GaAs 45% too heavy, and Nb in SrTiO₃ 65% too light. Two labs' masses for Al in ZnO themselves differ by a factor of 1.8. Between two shapes of cell, for 120 donors and acceptors in r²SCAN, the dopant's effect on the Fermi level differed by a median of 0.006 eV (2% of its depth), and for one in ten by over 0.04 eV (9%). Its effect on the mass differed by under 4% of the mass for nine in ten."], "members": [{"member": "Si", "HSE06": 0.416, "r²SCAN": 0.443, "TASK": 0.451, "LAK": 0.443}, {"member": "Ti", "note": "It lowers its site's symmetry to the point group 1. Another site or form lies close, and the other methods might prefer it. In HSE06, r²SCAN, TASK and LAK it has a moment. In r²SCAN its own states pin the Fermi level, so its carriers are a rough estimate, which is very sensitive to its bonds and the k-mesh. In HSE06, TASK and LAK other states lie between the host's edges, so the cell's own gap is narrower."}, {"member": "Ge", "HSE06": 0.412, "r²SCAN": 0.439, "TASK": 0.449, "LAK": 0.438}, {"member": "Zr", "HSE06": 0.427, "r²SCAN": 0.459, "TASK": 0.499, "LAK": 0.467}, {"member": "Nb", "note": "In HSE06, r²SCAN, TASK and LAK it has a moment. In r²SCAN its own states pin the Fermi level, so its carriers are a rough estimate, which is very sensitive to its bonds and the k-mesh. In HSE06 and TASK other states lie between the host's edges, so the cell's own gap is narrower."}, {"member": "Sn", "HSE06": 0.418, "r²SCAN": 0.444, "TASK": 0.46, "LAK": 0.443}, {"member": "Ce", "note": "In HSE06, r²SCAN, TASK and LAK it has a moment. In r²SCAN, TASK and LAK its own states pin the Fermi level, so its carriers are a rough estimate, which is very sensitive to its bonds and the k-mesh. In HSE06, r²SCAN and LAK a band edge isn't well defined."}, {"member": "Hf", "HSE06": 0.421, "r²SCAN": 0.448, "TASK": 0.458, "LAK": 0.448}, {"member": "Ta", "note": "It lowers its site's symmetry to the point group 1. Another site or form lies close, and the other methods might prefer it. In r²SCAN, TASK and LAK it has a moment. In TASK its own states pin the Fermi level, so its carriers are a rough estimate, which is very sensitive to its bonds and the k-mesh. In TASK it mixes so much with the band that its mass is rough.", "TASK": 0.445}], "agreement": {"margin": 0.04, "all methods": {"on_each_member's_sign": {"agree": 5, "disagree": 0}, "on_each_pair's_order": {"agree": 0, "disagree": 0, "too_close_to_tell": 10}}, "HSE06 against TASK": {"on_each_member's_sign": {"agree": 5, "disagree": 0}, "on_each_pair's_order": {"agree": 0, "disagree": 0, "too_close_to_tell": 10}, "mean_difference": -0.0446, "mean_absolute_difference_as_percent_of_the_mean_size": 9.6, "mean_absolute_difference_in_changes_between_members_as_percent_of_their_mean_size": null}, "r²SCAN against TASK": {"on_each_member's_sign": {"agree": 5, "disagree": 0}, "on_each_pair's_order": {"agree": 0, "disagree": 0, "too_close_to_tell": 10}, "mean_difference": -0.0168, "mean_absolute_difference_as_percent_of_the_mean_size": 3.6, "mean_absolute_difference_in_changes_between_members_as_percent_of_their_mean_size": null}, "LAK against TASK": {"on_each_member's_sign": {"agree": 5, "disagree": 0}, "on_each_pair's_order": {"agree": 0, "disagree": 0, "too_close_to_tell": 10}, "mean_difference": -0.0156, "mean_absolute_difference_as_percent_of_the_mean_size": 3.4, "mean_absolute_difference_in_changes_between_members_as_percent_of_their_mean_size": null}}}, {"quantity": "the electrons' optical mass over that of the undoped host's rigid bands with as many, less one, in %", "methods_and_checks": ["Plane-wave PAW calculations in VASP 6.6.1 (our patched build) of ordered supercells with the undoped lattice, on r²SCAN's structures (with rVV10 in a layered host), with no spin–orbit coupling. Our own script unfolds their bands onto the host's. Between two shapes of cell, for 120 donors and acceptors in r²SCAN, the dopant's effect on the Fermi level differed by a median of 0.006 eV (2% of its depth), and for one in ten by over 0.04 eV (9%). Its effect on the mass differed by under 4% of the mass for nine in ten."], "members": [{"member": "Si", "HSE06": -1.0, "r²SCAN": 1.0, "TASK": 1.0, "LAK": 1.0}, {"member": "Ti", "note": "It lowers its site's symmetry to the point group 1. Another site or form lies close, and the other methods might prefer it. In HSE06, r²SCAN, TASK and LAK it has a moment. In r²SCAN its own states pin the Fermi level, so its carriers are a rough estimate, which is very sensitive to its bonds and the k-mesh. In HSE06, TASK and LAK other states lie between the host's edges, so the cell's own gap is narrower."}, {"member": "Ge", "HSE06": -2.0, "r²SCAN": 0.0, "TASK": 1.0, "LAK": 0.0}, {"member": "Zr", "HSE06": 1.0, "r²SCAN": 5.0, "TASK": 12.0, "LAK": 7.0}, {"member": "Nb", "note": "In HSE06, r²SCAN, TASK and LAK it has a moment. In r²SCAN its own states pin the Fermi level, so its carriers are a rough estimate, which is very sensitive to its bonds and the k-mesh. In HSE06 and TASK other states lie between the host's edges, so the cell's own gap is narrower."}, {"member": "Sn", "HSE06": -1.0, "r²SCAN": 1.0, "TASK": 3.0, "LAK": 1.0}, {"member": "Ce", "note": "In HSE06, r²SCAN, TASK and LAK it has a moment. In r²SCAN, TASK and LAK its own states pin the Fermi level, so its carriers are a rough estimate, which is very sensitive to its bonds and the k-mesh. In HSE06, r²SCAN and LAK a band edge isn't well defined."}, {"member": "Hf", "HSE06": 0.0, "r²SCAN": 2.0, "TASK": 3.0, "LAK": 2.0}, {"member": "Ta", "note": "It lowers its site's symmetry to the point group 1. Another site or form lies close, and the other methods might prefer it. In r²SCAN, TASK and LAK it has a moment. In TASK its own states pin the Fermi level, so its carriers are a rough estimate, which is very sensitive to its bonds and the k-mesh. In TASK it mixes so much with the band that its mass is rough.", "TASK": 12.0}], "agreement": {"margin": 8.0, "all methods": {"on_each_member's_sign": {"agree": 0, "disagree": 0, "too_close_to_tell": 5}, "on_each_pair's_order": {"agree": 0, "disagree": 0, "too_close_to_tell": 10}}, "HSE06 against TASK": {"on_each_member's_sign": {"agree": 0, "disagree": 0, "too_close_to_tell": 5}, "on_each_pair's_order": {"agree": 0, "disagree": 0, "too_close_to_tell": 10}, "mean_difference": -4.6, "mean_absolute_difference_as_percent_of_the_mean_size": null, "mean_absolute_difference_in_changes_between_members_as_percent_of_their_mean_size": null}, "r²SCAN against TASK": {"on_each_member's_sign": {"agree": 0, "disagree": 0, "too_close_to_tell": 5}, "on_each_pair's_order": {"agree": 0, "disagree": 0, "too_close_to_tell": 10}, "mean_difference": -2.2, "mean_absolute_difference_as_percent_of_the_mean_size": null, "mean_absolute_difference_in_changes_between_members_as_percent_of_their_mean_size": null}, "LAK against TASK": {"on_each_member's_sign": {"agree": 0, "disagree": 0, "too_close_to_tell": 5}, "on_each_pair's_order": {"agree": 0, "disagree": 0, "too_close_to_tell": 10}, "mean_difference": -1.8, "mean_absolute_difference_as_percent_of_the_mean_size": null, "mean_absolute_difference_in_changes_between_members_as_percent_of_their_mean_size": null}}}]}